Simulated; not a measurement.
{"step": "CH3CHCH2* → CH2CHCH2* + H*", "face": "Ni₂Al₃(10-11)", "about": "Part of a network of reactions for the thermal atomic layer deposition of Ni2Al3 on itself. The slab was cut from the crystal at rev-vdW-DF2's lattice (a = 4.023, c = 4.895 Å), and is 8.5 Å thick, with its lowest 56% of atoms held and Al outermost. In rev-vdW-DF2 it had the lowest surface energy of 27 endings of 9 low-index faces that aren't polar, each in its smallest cell, at chemical potentials midway between those of the film's equilibria with its two neighbouring solids. In rev-vdW-DF2's tests of this slab with Cl, CO and an adatom, a finer k-mesh than the energies' moved an energy of adsorption by up to 0.01 eV (0.9%), a wider cell (where the site was the same) by 0.01 eV (0.9%), and more held layers by 0.04 eV (2.9%), where the percentages are of those energies' mean size.", "method": "Plane-wave PAW DFT in our DFT code. rev-vdW-DF2 made the structures and vibrations, from starts that learned potentials proposed, and r²SCAN+rVV10, optB88-vdW and RPBE are single points on those structures. optB88-vdW is close kin to rev-vdW-DF2, so their agreement shows little, and RPBE has no dispersion, so it binds large fragments too weakly. A star marks what is adsorbed. Each fragment is alone in its cell on a clean face, where a film that grows is crowded and rough. Energies are electronic, with no zero-point energy unless they say so. The slab is Al60Ni30, with its lowest 50 atoms held, in a cell of 1.21 nm² by 25 Å, with a dipole correction. Its k-mesh is 2×2 shifted for structures and 3×3 for energies, which are extrapolated from a Gaussian smearing of 0.2 eV. Each energy had a search for lower electronic states. rev-vdW-DF2's also tested for a magnet, and the other methods have spin only where it found one. Wavenumbers are with the slab held still, so by the reduced mass the stretch of a bond to one of its atoms is too low, by up to about half where that atom is much the lighter. Reactants and products are each at their lowest found, and apart, from runs that aren't among those timed here. Free molecules and solids were relaxed in rev-vdW-DF2 too, in cells and meshes of their own, and each method has one cutoff for them and the slab. Atoms count as bonded within 1.22 times the sum of their covalent radii plus 0.1 Å, and hollows of different stacking aren't told apart.", "search": "The learned potential PET-MAD began 18 scans and 40 guesses with the bonds half made, and refined the lowest, which it also tried at 24 other places. Another learned potential climbed from 32 copies of the lowest tops. DFT tried 2 of the lowest paths, and a lower one may exist. Moves between sites and conformers are taken to be faster than the step. One calculator jumped between all these structures, which is the likely cause of any warning on its trajectory's energy.", "known_errors": ["Against 15 barriers of small molecules on Ru, Rh, Ir and NiAl, derived from measurements (three are those of functionals that match molecular beams, one of them RPBE), the mean absolute error was 0.41 eV (46% of the mean size) in rev-vdW-DF2, 0.50 (55%) in r²SCAN+rVV10, 0.35 (39%) in optB88-vdW and 0.16 (18%) in RPBE. On average rev-vdW-DF2 put the 7 from the gas 0.56 eV (77%) too low, the 5 splittings on the surface 0.29 eV (31%) too low and the 3 recombinations 0.28 eV (22%) too high. In rev-vdW-DF2, 29 differences between them of over 0.2 eV (0.87 on average) were 58% off, and 86% had the right sign. So rev-vdW-DF2 missed our pass mark (0.2 eV and 25%, with differences under 50% off and 85% right in sign). RPBE met it. Trends between faces are barely tested. No measured case had a halogen, a precursor or a large ligand, or was on Mo or a silicide.", "A random 162 steps were searched again on PET-MAD alone, about three times as hard and from another seed. In rev-vdW-DF2 its top was over 0.1 eV lower (about 14% of a typical barrier) in 24, and that much higher in 11. Only 10 of the lower ones were converged saddles that lead to the products, and those were at most 0.5 eV lower.", "As a test of the program alone, VASP made r²SCAN+rVV10 single points on the same structures for 1099 steps of smaller fragments without spin. Its barriers differed from our DFT code's by a mean 0.004 eV (0.6% of their mean size), and by at most 0.03."], "outcome": "The top is a saddle that was converged on DFT's forces, with a negative curvature along its mode. DFT relaxations from its two sides gave the structures before and after it. Those could stop at 0.05 eV/Å, so either may be a shelf and no true minimum.", "top_above_the_reactants_eV": {"rev-vdW-DF2": 1.02, "r²SCAN+rVV10": 1.07, "optB88-vdW": 1.02, "RPBE": 1.13, "range": "0.11 eV, 10% of their mean size (0.05 eV without RPBE)"}, "top_above_the_free_molecule_eV": {"rev-vdW-DF2": -0.55, "r²SCAN+rVV10": -0.59, "optB88-vdW": -0.61, "RPBE": 0.19, "range": "0.80 eV, 165% of their mean size (0.06 eV without RPBE)", "signs": "differ, but only by RPBE's"}, "reaction_energy_eV": {"rev-vdW-DF2": -0.09, "r²SCAN+rVV10": -0.07, "optB88-vdW": -0.14, "RPBE": 0.04, "range": "0.18 eV, of values near zero (0.07 eV without RPBE)", "signs": "differ, but only by RPBE's"}, "rates": {"about": "By transition-state theory, at kT/h over the highest in free energy of the top and the two sides, with no tunnelling, diffusion or count of equivalent paths. Where two fragments meet, a constant is per site, and is to be multiplied by both coverages. The adsorbate's atoms vibrate harmonically on a rigid slab, with imaginary modes and those under 50 cm⁻¹ raised to that, which understates the entropy of what is loosely bound.", "°C": [200, 300, 400], "forward": {"rev-vdW-DF2_zero_point_change_to_the_top_eV": -0.15, "rev-vdW-DF2_prefactor_over_the_top_at_300_°C_per_s": "4.2e+12", "log10_rate_constant_per_s": {"rev-vdW-DF2": [3.3, 5.0, 6.2], "r²SCAN+rVV10": [2.8, 4.6, 5.8], "optB88-vdW": [3.3, 5.0, 6.2], "RPBE": [2.1, 4.0, 5.3], "range": [1.2, 1.0, 0.9], "range_without_RPBE": [0.5, 0.4, 0.4]}}, "backward": {"rev-vdW-DF2_zero_point_change_to_the_top_eV": 0.0, "rev-vdW-DF2_prefactor_over_the_top_at_300_°C_per_s": "1.5e+13", "log10_rate_constant_per_s": {"rev-vdW-DF2": [1.3, 3.4, 4.9], "r²SCAN+rVV10": [1.0, 3.2, 4.7], "optB88-vdW": [0.7, 2.9, 4.5], "RPBE": [1.5, 3.6, 5.0], "range": [0.8, 0.7, 0.5], "range_without_RPBE": [0.6, 0.5, 0.4]}}, "from_the_gas": {"about": "Of an ideal gas that is trapped at every collision, and then either leaves or takes this step, on 15 sites a nm².", "collisions_per_site_and_s_at_10_Pa": [12000.0, 11000.0, 10000.0], "log10_chance_per_collision": {"rev-vdW-DF2": [0.0, 0.0, -0.2], "r²SCAN+rVV10": [0.0, 0.0, -0.1], "optB88-vdW": [0.0, 0.0, -0.1], "RPBE": [-5.8, -5.5, -5.3], "range": [5.8, 5.5, 5.2], "range_without_RPBE": [0.0, 0.0, 0.1]}}}, "in_rev-vdW-DF2": {"apart": {"CH3CHCH2*": "C to 1 Al (×2)", "CH2CHCH2*": "C to 1 Al (×3)", "H*": "H to 1 Al"}, "along_the_path": {"before": {"eV_against_the_top_on_the_structures_mesh": -0.98, "parting_C6–H7_Å": 1.11, "bonded": "C to 1 Al (×2)"}, "top": {"eV_against_the_top_on_the_structures_mesh": 0.0, "parting_C6–H7_Å": 1.73, "bonded": "C to 1 Al (×2); H to 1 Al"}, "after": {"eV_against_the_top_on_the_structures_mesh": -0.87, "parting_C6–H7_Å": 3.04, "bonded": "C to 1 Al (×2); H to 1 Al"}}, "at_the_top": {"bonds_to_the_slab_Å": {"C1–Al(s)": [2.04], "C4–Al(s)": [2.33], "H7–Al(s)": [1.68]}, "own_bonds_Å": {"C1–H2": 1.1, "C1–H3": 1.1, "C1–C4": 1.51, "C4–H5": 1.1, "C4–C6": 1.39, "C6–H8": 1.09, "C6–H9": 1.09}, "bader_charge_e": -1.43, "bader_charges_e": {"C1": -0.59, "H2": -0.01, "H3": -0.01, "C4": -0.33, "H5": 0.01, "C6": -0.03, "H7": -0.56, "H8": 0.04, "H9": 0.04}, "work_function_eV": {"clean": 3.87, "with_it": 3.75}, "largest_move_of_a_slab_atom_Å": 0.31, "wavenumbers_cm-1": "649i 114 116 160 292 349 369 441 528 596 743 861 888 906 996 1031 1147 1203 1347 1380 1439 1558 2915 2951 2972 3026 3116", "structure_Å": "C1 0.00 0.00 2.19; H2 -1.04 0.06 2.57; H3 0.61 0.69 2.80; C4 0.53 -1.41 2.31; H5 -0.20 -2.23 2.36; C6 1.79 -1.69 2.83; H7 3.12 -1.64 1.74; H8 2.04 -2.72 3.09; H9 2.36 -0.92 3.34; Al(s) 0.00 0.60 0.24; Al(s) 0.63 -2.25 0.14; Al(s) 3.50 -1.38 0.13"}}, "notes": ["No barrier was sought between the gas and its adsorbed state."], "run_times": ["a search for a fragment's poses with the learned potential PET-MAD (99 atoms): 471 s on 16 vCPUs (AMD EPYC).", "a search for a step's saddles with the learned potential PET-MAD (99 atoms): 1,141 s on 16 vCPUs (AMD EPYC).", "rev-vdW-DF2 search for a saddle and its ends in our DFT code, with the learned potential PET-MAD choosing the steps (99 atoms): 697 s on 16 vCPUs (AMD EPYC).", "rev-vdW-DF2 relaxation of a slab in our DFT code (90 atoms): 31 s on 16 vCPUs (AMD EPYC).", "rev-vdW-DF2 single point on a slab in our DFT code, with a search for lower electronic states, 3 runs (90 to 99 atoms): 43 to 650 s each on 16 vCPUs (Intel Xeon).", "r²SCAN+rVV10 single point on a slab in our DFT code, with a search for lower electronic states, 2 runs (90 to 99 atoms): 104 to 135 s each on 16 vCPUs (AMD EPYC).", "optB88-vdW single point on a slab in our DFT code, with a search for lower electronic states, 2 runs (90 to 99 atoms): 32 to 58 s each on 16 vCPUs (AMD EPYC).", "RPBE single point on a slab in our DFT code, with a search for lower electronic states, 2 runs (90 to 99 atoms): 42 to 46 s each on 16 vCPUs (AMD EPYC).", "searches for saddles and their ends with a learned potential, and not DFT (99 atoms): 11 s on one shared H100.", "rev-vdW-DF2 force constants of an adsorbate by finite differences in our DFT code, 2 runs (99 atoms): 428 to 928 s each on 16 vCPUs (AMD EPYC, Intel Xeon)."]}